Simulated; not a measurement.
{"film": "amorphous Ga–Zn oxide (Ga:Zn = 5:1)", "defect": "an oxygen vacancy", "method": "Plane-wave PAW DFT in VASP 6.6.1, with the potentials In_d, Ga_d_GW, Zn, O and H, at 450 eV, in a periodic amorphous cell of about 72 metal atoms, made self-consistent at the one k-point (¼, ¼, ¼). Each run begins with a rough one in PBEsol, which in a charged cell gives a BRMIX warning, as it starts from neutral atoms. Every run is a single point at a structure that r²SCAN relaxed in our DFT code, in a cell that a learned potential had quenched. A defect's structure is a minimum from a search about one site. It needn't be the lowest there, nor its charge the stable one. The cell has one defect for about 100 O, and a uniform background cancels any charge. Its O are matched to the perfect film's by the least movement, which also names any vacant site, and a distance from the defect is from the nearest of that site and its H. r²SCAN and LAK are meta-GGAs, and HSE06 is a screened hybrid. A quadrupole coupling, as NMR sees it, is C_Q = eQV_zz/h, where V_zz is the largest principal value in size of the electric field gradient at the nucleus, with the atoms at rest and no spin. η is that tensor's asymmetry, from 0 to 1, and near 1 the sign of C_Q means little. Q is 2.85783 for ²H, −25.58 for ¹⁷O, 772 for ¹¹⁵In, 107 for ⁷¹Ga and 122 for ⁶⁷Zn, in mb (Pyykkö, Mol. Phys. 116, 1328, 2018), the last good to 8%. The cores are frozen, so their polarisation is left out. The atoms described are any H, any hydroxyl's O, the nearest metal to any H on metal and, where electrons are trapped, the nearby metal or pair of metals whose spheres gain most s electrons in r²SCAN. Beside an H, those must also match the metals that hold the electrons in our DFT code. If that leaves no O or no metal, the most changed one is added, which is that within 4 Å whose 1s level the defect moves most, up or down. In, Ga and Zn count as bonded to O within 2.65, 2.35 and 2.5 Å, and to H within 2.45, 2.2 and 2.25, and H to O within 1.3.", "film's_making": "The film is modelled by 8 cubic, periodic and stoichiometric cells of 174 atoms, with no surface and no hydrogen of their own. A learned potential cooled each from a melt, at 10 K/ps from 1,900 to 700 K, at no pressure. r²SCAN relaxed the cells to zero pressure, though a cube keeps a shear stress of about 1 GPa, and aged them: it put a vacancy (neutral, and +2) or a proton at each O, or a hydride beside each metal atom, relaxed, undid that and relaxed again, and kept any form that was over 0.04 eV lower with no O–O or metal–metal bond. A wider search can still find lower ones. A sputtered or ALD film isn't made so, and its structure may differ.", "known_errors": "Against PySCF's r²SCAN with all electrons in 11 small molecules, the gradients at In, Ga and Zn were on average 10 to 12% too small with the usual potentials, and 2 to 4% with semicore ones, which free the next s and p shells. With either they were about 4% too small at O, and 3% too large at H. In four cells of amorphous InGaZnO₄, semicore potentials raised In's by 10%, Ga's by 9% and Zn's by 4%. No value here is corrected for that. In five defects' cells with the usual potentials, a cutoff of 600 eV or four k-points moved an element's in r²SCAN by under 1% on average. No larger cell was tried, and no second code has repeated a film.", "lab_check": "Against seven measured couplings of Zn, Ga and O in crystalline oxides and hydroxides, r²SCAN's median miss was 20%, which misses our bar of 15%, LAK's 20% and HSE06's 18%. r²SCAN's were 20 to 26% too small at three Ga, 43% at the one Zn, and up to 17% too large at three O. With semicore potentials, which we tried afterwards, its median miss was 18%. We found none at In or H, or in a film.", "series": "Quadrupole couplings: oxygen vacancies in amorphous Ga–Zn oxide (Ga:Zn = 5:1)", "cell": {"name": "cell 2, site 161", "atoms_with_no_defect": "Ga60 Zn12 O102", "side_Å": 12.89, "film's_density_g/cm³": 5.2}, "charge": "+2", "metals_about_the_vacant_site_in_the_perfect_film": "Ga3Zn", "atoms_within_4_Å_of_the_defect_or_described_below,_by_their_numbers_in_this_cell,_xyz_in_Å": "the vacant site: 0.00 0.00 0.00; Ga 1: 0.74 -0.92 -1.76; O 146: 1.17 -1.82 -0.14; O 141: -1.63 1.27 -0.69; Ga 13: -0.55 2.15 0.48; O 127: -0.36 1.12 2.02; O 167: -1.01 -1.50 -1.99; O 164: 2.44 -0.01 -1.23; Ga 45: 0.62 -0.34 2.68; O 152: 0.97 2.56 -0.56; Zn 65: -2.51 -0.39 -1.30; O 129: 0.18 0.70 -3.00; O 143: -0.13 -2.00 2.38; Ga 36: 2.91 -1.10 0.29; O 86: 2.32 -0.60 2.06; Ga 57: 0.27 -3.08 0.84; Ga 49: -1.20 1.85 -2.39; Ga 55: 2.45 1.83 -1.32; O 153: -3.70 -1.22 -0.11; O 156: -1.15 -3.76 -0.10; O 148: 1.64 -1.76 -3.19", "about_this_form": ["The perfect film here is a lower form of the cell, to which the search for this defect led.", "The film doesn't go back once this defect is undone, so its changes include a lasting rearrangement."], "nuclei": [{"nucleus": "¹⁷O of atom 129", "is": "the most changed O within 4 Å", "neighbours_(and_how_many_O_each_metal_has)": "Ga at 1.90 Å (4 O), Ga at 1.90 Å (5 O), Ga at 2.12 Å (5 O), Zn at 2.14 Å (4 O)", "from_the_defect_Å": 3.09, "in_the_perfect_film": "Ga at 1.88 Å (4 O), Ga at 1.88 Å (5 O), Ga at 2.05 Å (6 O)", "moved_from_there_Å": 0.23, "in_the_perfect_film_in_r²SCAN": {"C_Q_MHz": 6.15, "η": 0.32}, "C_Q_MHz": {"r²SCAN": 3.65, "LAK": 3.54, "HSE06": 3.72}, "η": {"r²SCAN": 0.55, "LAK": 0.55, "HSE06": 0.54}}, {"nucleus": "⁷¹Ga of atom 45", "is": "the most changed metal within 4 Å", "neighbours": "O at 1.83, 1.85, 1.88 and 2.03 Å; nearest metal Ga at 3.01 Å", "from_the_defect_Å": 2.77, "in_the_perfect_film": "O at 1.84, 1.86, 1.86 and 1.87 Å; nearest metal Ga at 2.96 Å", "moved_from_there_Å": 0.96, "in_the_perfect_film_in_r²SCAN": {"C_Q_MHz": 16.8, "η": 0.99}, "C_Q_MHz": {"r²SCAN": 30.2, "LAK": 30.3, "HSE06": 31.2}, "η": {"r²SCAN": 0.24, "LAK": 0.24, "HSE06": 0.26}}], "other_atoms_within_4_Å": {"columns": "the atom (and its neighbours), its distance from the defect in Å, C_Q in MHz in the perfect film in r²SCAN, the same here in r²SCAN, LAK and HSE06, and η here in r²SCAN", "rows": ["Ga 1 (5 O, was 6 O) 2.12 10.1 20.9 21.2 21.8 0.62", "O 146 (Ga3) 2.17 5.45 5.07 4.66 5.30 0.24", "O 141 (Ga2Zn) 2.18 3.59 4.51 4.09 4.72 0.47", "Ga 13 (4 O, was 5 O) 2.27 8.3 14.7 14.7 15.2 0.75", "O 127 (Ga3) 2.34 5.10 5.80 5.42 5.98 0.53", "O 167 (GaZn3) 2.69 2.25 -2.71 -2.61 -2.80 0.73", "O 164 (Ga3, was Ga4) 2.73 2.42 2.52 2.30 2.69 0.22", "O 152 (Ga2Zn) 2.80 5.41 5.37 5.08 5.49 0.70", "Zn 65 (4 O) 2.85 34.5 24.4 24.9 24.8 0.81", "O 143 (Ga2Zn) 3.11 5.79 -6.13 -5.88 -6.29 0.97", "Ga 36 (5 O) 3.13 19.9 19.7 19.7 20.3 0.51", "O 86 (Ga3) 3.16 5.77 5.21 4.77 5.49 0.31", "Ga 57 (4 O) 3.20 -9.7 -11.4 -11.4 -11.8 0.75", "Ga 49 (4 O) 3.25 15.7 -22.2 -22.3 -23.3 0.93", "Ga 55 (4 O) 3.33 18.1 -13.0 -13.0 -13.5 0.75", "O 153 (Ga2Zn) 3.90 5.27 5.06 4.61 5.27 0.65", "O 156 (Ga2Zn) 3.93 5.24 5.45 5.02 5.66 0.68", "O 148 (Ga3) 4.00 5.65 5.72 5.33 5.94 0.50"]}, "run_times": ["r²SCAN ground state, with core levels and field gradients, in VASP, 2 runs (173 to 174 atoms): 389 to 628 s each on 16 vCPUs (AMD EPYC).", "LAK ground state, with core levels and field gradients, in VASP (173 atoms): 782 s on 16 vCPUs (AMD EPYC).", "HSE06 ground state, with core levels and field gradients, in VASP (173 atoms): 3,607 s on 16 vCPUs (AMD EPYC)."]}